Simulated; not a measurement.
{"step": "SiH4* + Cl* → SiH3* + HCl*", "covered_by": "Cl*, 10 in the cell, or 7.3 a nm²", "face": "C54-TiSi₂(111)", "about": "Part of a network of reactions for the thermal atomic layer deposition of TiSi2 on itself. The slab was cut from the crystal at rev-vdW-DF2's lattice (a = 4.805, b = 8.267, c = 8.541 Å), and is 6.9 Å thick, with its lowest 42% of atoms held and Si outermost. In rev-vdW-DF2 it had the lowest surface energy of 26 endings of 9 low-index faces that aren't polar, each in its smallest cell, at chemical potentials midway between those of the film's equilibria with its two neighbouring solids. In rev-vdW-DF2's tests of this slab with Cl, CO and an adatom, a finer k-mesh than the energies' moved an energy of adsorption by up to 0.01 eV (1.1%), a wider cell (where the site was the same) by 0.006 eV (0.5%), and more held layers by 0.04 eV (3.5%), where the percentages are of those energies' mean size. The film is taken to be this form of the crystal, though it may grow in another, or be amorphous.", "method": "Plane-wave PAW DFT in our DFT code. rev-vdW-DF2 made the structures and vibrations, from starts that learned potentials proposed, and r²SCAN+rVV10, optB88-vdW and RPBE are single points on those structures. optB88-vdW is close kin to rev-vdW-DF2, so their agreement shows little. RPBE has no dispersion, so it binds large fragments too weakly, to the slab and to each other. A star marks what is adsorbed. Energies are electronic, with no zero-point energy unless they say so. PET-MAD ran with D3 dispersion. The slab is Ti24Si48, with its lowest 30 atoms held, in a cell of 1.36 nm² by 25 Å, with a dipole correction. Its k-mesh is 2×2 shifted for structures and 3×3 for energies, which are extrapolated from a Gaussian smearing of 0.2 eV. Each energy had a search for lower electronic states. rev-vdW-DF2's also tested for a magnet, and the other methods have spin only where it found one. In a bond or a structure the slab's atoms are marked (s) and the layer's (l), and z is from the slab's highest atom under the layer alone. Atoms count as bonded within 1.22 times the sum of their covalent radii plus 0.1 Å, and hollows of different stacking aren't told apart. Wavenumbers are with the slab held still, so by the reduced mass the stretch of a bond to one of its atoms is too low, by up to about half where that atom is much the lighter. The layer is held still too, so the stretch of a heavy atom's bond to one of its light atoms can be several times too low. The layer's copies are spectators, and whatever the equation names is added to them. Every structure has that same count, which stay whole on the slab but are arranged anew, and its energy is taken against the layer alone, as its own search arranged it, which needn't be the lowest way. What is added can squeeze the spectators into the rest of a small cell, which can cost more than on a wide face at this coverage. Only a metal atom that is added, bare or in a complex, may bond to spectators, and not if one of its ligands is their like. Any other bond to one counts as another species, and so as another step. Whether such a layer would form, or last at a process's temperature, isn't tested here. Each reactant and product is at its lowest found, in a cell of its own with the whole layer. But SiH4* was sought by landing the free molecule, so a lower form may lie behind a barrier. A path may pass through such a form, and the values still count from the given one.", "the_layer_alone_in_rev-vdW-DF2": {"copies_by_their_bonds": {"Cl to 1 Si and 1 Ti": 5, "Cl to 1 Si": 4, "Cl to 1 Si and 2 Ti": 1}, "it_rebuilds_the_face": "It moves atoms of the slab by up to about 1.2 Å."}, "search": "The learned potential PET-MAD began 18 scans and 40 guesses with the bonds half made, tried tops in 112 further arrangements of the spectators, and refined the lowest. DFT tried 3 of its lowest paths, and a lower one may exist. Moves between sites, of the spectators too, are taken to be faster than the step.", "known_errors": ["Against 15 barriers of small molecules on Ru, Rh, Ir and NiAl, derived from measurements (three are those of functionals that match molecular beams, one of them RPBE), the mean absolute error was 0.41 eV (46% of the mean size) in rev-vdW-DF2, 0.50 (55%) in r²SCAN+rVV10, 0.35 (39%) in optB88-vdW and 0.16 (18%) in RPBE. On average rev-vdW-DF2 put the 7 from the gas 0.56 eV (77%) too low, the 5 splittings on the surface 0.29 eV (31%) too low and the 3 recombinations 0.28 eV (22%) too high. In rev-vdW-DF2, 29 differences between them of over 0.2 eV (0.87 on average) were 58% off, and 86% had the right sign. So rev-vdW-DF2 missed our pass mark (0.2 eV and 25%, with differences under 50% off and 85% right in sign). RPBE met it. Trends between faces are barely tested. No measured case had a halogen, a precursor or a large ligand, or was on Mo or a silicide.", "That check is of clean faces. Among spectators only two values were checked, water's binding among O on Ru and CO's barrier to burning among O on Rh (with 0.44 of a layer, against the measured 0.5), and the mean absolute error was 0.18 eV (20% of the mean size) in rev-vdW-DF2, 0.33 (37%) in r²SCAN+rVV10, 0.18 (21%) in optB88-vdW and 0.27 (30%) in RPBE. These are too few for a pass.", "A lower arrangement may exist. A fragment that is no step's reactant has seldom had such a start.", "Of 161 random states and tops on covered faces, a search twice as long from another seed found one lower by over 0.1 eV for 29 (18%), by 1.12 eV at most, and only a higher one for 25. It found one for 1 of the 2 that had none.", "In 14 random cases with no spin in the narrower cells, VASP's r²SCAN+rVV10 gave the saddles' heights over their two ends within 0.008 eV of this program's on average (1.0% of their mean size), and 0.04 eV at worst."], "outcome": "The top is a saddle that was converged on DFT's forces, with a negative curvature along its mode. DFT relaxations from its two sides gave the structures before and after it. Those could stop at 0.05 eV/Å, so either may be a shelf and no true minimum.", "top_above_the_reactants_eV": {"covered": {"rev-vdW-DF2": 1.53, "r²SCAN+rVV10": 1.66, "optB88-vdW": 1.65, "RPBE": 1.89, "range": "0.36 eV, 21% of their mean size (0.13 eV without RPBE)"}}, "top_above_the_products_eV": {"covered": {"rev-vdW-DF2": 0.97, "r²SCAN+rVV10": 1.11, "optB88-vdW": 1.07, "RPBE": 1.76, "range": "0.79 eV, 64% of their mean size (0.14 eV without RPBE)"}, "clean": {"rev-vdW-DF2": 0.31, "r²SCAN+rVV10": 0.38, "optB88-vdW": 0.34, "RPBE": 0.63}}, "reaction_energy_eV": {"covered": {"rev-vdW-DF2": 0.56, "r²SCAN+rVV10": 0.55, "optB88-vdW": 0.57, "RPBE": 0.13, "range": "0.44 eV, 97% of their mean size (0.02 eV without RPBE)", "signs": "agree"}}, "rates": {"about": "By transition-state theory, at kT/h over the highest in free energy of the top and the two sides, with no tunnelling, diffusion or count of equivalent paths. Where two fragments meet, a constant is per site, and is to be multiplied by both coverages. The adsorbate's atoms vibrate harmonically on a rigid slab, with imaginary modes and those under 50 cm⁻¹ raised to that, which understates the entropy of what is loosely bound. They leave out the layer's own vibrations and the entropy of its arrangements.", "°C": [200, 300, 400], "forward": {"rev-vdW-DF2_zero_point_change_to_the_top_eV": -0.1, "rev-vdW-DF2_prefactor_over_the_top_at_300_°C_per_s": "4.1e+10", "log10_rate_constant_per_s": {"rev-vdW-DF2": [-4.6, -2.0, -0.1], "r²SCAN+rVV10": [-5.9, -3.1, -1.0], "optB88-vdW": [-5.8, -3.0, -1.0], "RPBE": [-8.4, -5.1, -2.8], "range": [3.8, 3.1, 2.7], "range_without_RPBE": [1.3, 1.1, 0.9]}}, "backward": {"rev-vdW-DF2_zero_point_change_to_the_top_eV": -0.09, "rev-vdW-DF2_prefactor_over_the_top_at_300_°C_per_s": "4.4e+10", "log10_rate_constant_per_s": {"rev-vdW-DF2": [1.3, 2.9, 4.0], "r²SCAN+rVV10": [-0.2, 1.7, 3.0], "optB88-vdW": [0.2, 2.0, 3.3], "RPBE": [-7.1, -4.1, -1.9], "range": [8.4, 7.0, 5.9], "range_without_RPBE": [1.5, 1.2, 1.0]}}}, "in_rev-vdW-DF2": {"apart": {"SiH4*": "it lies clear of the slab", "Cl*": "Cl to 1 Si", "HCl*": "no bond to the slab", "SiH3*": "Si to 1 Si"}, "along_the_path": {"before": {"eV_against_the_top_on_the_structures_mesh": -0.99, "parting_Si1–H4_Å": 1.49, "forming_H4–Cl6_Å": 3.02, "bonded": "H to 1 Ti; Cl to 1 Si and 1 Ti"}, "top": {"eV_against_the_top_on_the_structures_mesh": 0.0, "parting_Si1–H4_Å": 1.98, "forming_H4–Cl6_Å": 1.53, "bonded": "Si to 1 Si and 1 Ti; H to 1 Ti; Cl to 1 Ti"}, "after": {"eV_against_the_top_on_the_structures_mesh": -0.26, "parting_Si1–H4_Å": 3.44, "forming_H4–Cl6_Å": 1.32, "bonded": "Si to 1 Si and 1 Ti; H to 1 Ti; Cl to 1 Ti"}}, "at_the_top": {"bonds_to_the_slab_Å": {"Si1–Si(s)": [2.39], "Si1–Ti(s)": [2.96], "H3–Ti(s)": [1.91], "Cl6–Ti(s)": [2.58]}, "own_bonds_Å": {"Si1–H2": 1.48, "Si1–H3": 1.59, "Si1–H5": 1.5, "H4–Cl6": 1.53}, "bader_charge_e": -0.28, "bader_charges_e": {"Si1": 1.84, "H2": -0.6, "H3": -0.62, "H4": 0.11, "H5": -0.59, "Cl6": -0.42}, "work_function_eV": {"the_layer_alone": 5.39, "with_it": 5.38}, "wavenumbers_cm-1": "737i 122 141 151 174 249 268 308 432 527 655 744 846 881 1174 1639 2126 2212", "to_the_nearest_spectators_Å": ["H2–Cl(l) 2.89", "Cl6–Cl(l) 3.17", "Cl6–Cl(l) 3.21"], "structure_Å": "Si1 0.00 0.00 1.35; H2 -0.71 1.01 2.17; H3 1.08 0.78 0.49; H4 -0.98 -1.71 1.22; H5 0.98 -0.80 2.15; Cl6 -1.48 -3.16 1.07; Ti(s) 0.66 0.98 -1.37; Si(s) -1.28 -0.54 -0.59; Ti(s) -2.29 -2.86 -1.35; Cl(l) -3.23 2.41 1.92; Cl(l) 1.54 -2.91 0.15; Cl(l) -4.26 -4.53 1.89"}}, "doubts": ["Some of these results are doubtful; see the notes after them."], "notes_on_the_results": {"doubts": ["SiH4*, with the layer, moves an atom of the slab by about 1.8 Å, so it doesn't simply lie on the face as that was cut.", "Cl*, with the layer, moves an atom of the slab by about 1.45 Å, so it doesn't simply lie on the face as that was cut.", "In rev-vdW-DF2 2 of 5 starts of Cl* didn't stay as they were. The lowest of those moved an atom of the surface by 1.9 Å, 0.11 eV below the given state, which may be short-lived.", "HCl*, with the layer, moves an atom of the slab by about 1.63 Å, so it doesn't simply lie on the face as that was cut.", "SiH3*, with the layer, moves an atom of the slab by about 1.42 Å, so it doesn't simply lie on the face as that was cut.", "In rev-vdW-DF2 2 of 5 starts of SiH3* didn't stay as they were. The lowest of those moved an atom of the surface by 1.9 Å, 0.04 eV below the given state, which may be short-lived.", "The top, with the layer, moves an atom of the slab by about 1.11 Å, so it doesn't simply lie on the face as that was cut."]}, "run_times": ["a search for a fragment's layers with the learned potential PET-MAD (96 atoms): 2,036 s on 16 vCPUs (AMD EPYC).", "anneals by molecular dynamics, and relaxations with a learned potential, and not DFT (82 atoms): 142 s on one shared H100.", "relaxations with a learned potential, and not DFT (82 atoms): 2 s on one shared H100.", "rev-vdW-DF2 relaxation of a slab in our DFT code, 5 runs (82 atoms): 51 to 75 s each on 16 vCPUs (AMD EPYC).", "rev-vdW-DF2 single point on a slab in our DFT code, with a search for lower electronic states, 4 runs (82 to 88 atoms): 34 to 356 s each on 16 vCPUs (AMD EPYC, Intel Xeon).", "a search for a fragment's poses with the learned potential PET-MAD (77 atoms): 201 s on 16 vCPUs (AMD EPYC).", "a search for a step's saddles with the learned potential PET-MAD, 2 runs (78 to 88 atoms): 1,692 to 2,512 s each on 16 vCPUs (AMD EPYC).", "a search for a fragment's poses among spectators with the learned potential PET-MAD (87 atoms): 303 s on 16 vCPUs (AMD EPYC).", "rev-vdW-DF2 search for a saddle and its ends in our DFT code, with the learned potential PET-MAD choosing the steps (88 atoms): 677 s on 16 vCPUs (AMD EPYC).", "r²SCAN+rVV10 single point on a slab in our DFT code, with a search for lower electronic states, 2 runs (82 to 88 atoms): 131 to 181 s each on 16 vCPUs (AMD EPYC).", "optB88-vdW single point on a slab in our DFT code, with a search for lower electronic states, 2 runs (82 to 88 atoms): 66 to 131 s each on 16 vCPUs (Intel Xeon).", "RPBE single point on a slab in our DFT code, with a search for lower electronic states, 2 runs (82 to 88 atoms): 69 to 75 s each on 16 vCPUs (Intel Xeon).", "rev-vdW-DF2 force constants of an adsorbate by finite differences in our DFT code (88 atoms): 433 s on 16 vCPUs (AMD EPYC)."]}